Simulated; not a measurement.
{"formula": "Tl2BaCdF6", "space_group": "P2_1/c", "property": "relaxed structure and formation energy", "method": {"name": "r²SCAN", "program": "our DFT code", "known_error": "On oxides and halides in our tests, it missed measured formation enthalpies by 0.07 eV per atom and volumes by 1% on average. Its competing phases and elements may have used any of our builds. Put on one zero, their energies agreed within 0.13 meV per atom in nine of ten, but about one magnetic run in fifty ended in another state."}, "notes": ["The values with spin–orbit coupling rest on a further run, with no atom moved. All the others leave it out. In our tests on six compounds, our DFT code and VASP differed by 0.01 eV per atom on average in the coupling's effect on the formation energy.", "The hull is built from a list of measured and predicted phases of these elements, in the same method. Most of those were relaxed by a learned potential and then loosely by DFT, which in a few left the potential's cell as it was.", "Without spin–orbit coupling, which lowers free atoms of Tl, Pb, Bi and Po, the cohesive energy is too high.", "A label such as F1 counts that element's sites, in the structure's order.", "Our list of phases has no other structure of this formula, so none was compared.", "Without spin–orbit coupling, the gap in r²SCAN of a halide of Tl or Pb is typically about 10% too narrow.", "With spin–orbit coupling a gap in r²SCAN is usually too narrow, so it needn't be nearer the real one than the gap without."], "structure": {"cell": {"a": 6.193, "b": 6.889, "c": 11.156, "beta": 123.83}, "sites": [["Tl", "4e", 0.2163, 0.0451, 0.7282], ["Ba", "2a", 0, 0, 0], ["Cd", "2d", 0.5, 0, 0.5], ["F", "4e", 0.1698, 0.1661, 0.4817], ["F", "4e", 0.2405, 0.7415, 0.4359], ["F", "4e", 0.356, 0.0553, 0.2692]], "relaxed_in": "r²SCAN", "before_relaxation": {"source": "a calculated one from the Alexandria database", "space_group": "P2_1/c", "cell": {"a": 6.456, "b": 6.819, "c": 11.382, "beta": 124.53}, "sites": [["Tl", "4e", 0.2305, 0.0401, 0.7411], ["Ba", "2a", 0, 0, 0], ["Cd", "2d", 0.5, 0, 0.5], ["F", "4e", 0.1642, 0.1763, 0.459], ["F", "4e", 0.259, 0.7228, 0.4395], ["F", "4e", 0.371, 0.0449, 0.2682]]}}, "values": {"formation_energy_eV_per_atom": -2.695, "energy_above_hull_meV_per_atom": 67, "cohesive_energy_eV_per_atom": 3.95, "band_gap_eV": 4.42, "gap_is_direct": true, "least_direct_gap_eV": 4.42, "density_g_per_cm3": 6.49, "volume_Å3_per_atom": 19.77, "magnetic_order": "none", "formation_energy_with_spin_orbit_eV_per_atom": -2.656, "band_gap_with_spin_orbit_eV": 4.27, "least_direct_gap_with_spin_orbit_eV": 4.27, "dimensions_of_bonding": 3, "is_polar": false, "nearest_neighbours_Å": {"Cd–F": 2.23, "Ba–F": 2.58, "Tl–F": 2.66}, "neighbours": {"Tl": "6 F at 2.66 to 2.98 Å", "Ba": "6 F (4 at 2.58 and 2 at 2.59 Å) [BaF₆ octahedron, angles 77 to 103°]", "Cd": "6 F (2 at 2.23, 2 at 2.24 and 2 at 2.25 Å) [CdF₆ octahedron, angles 85 to 95°]", "F1": "1 Cd at 2.25 Å, 1 Ba at 2.58 Å and 2 Tl at 2.66 and 2.73 Å", "F2": "1 Cd at 2.23 Å, 1 Ba at 2.59 Å and 2 Tl at 2.78 and 2.98 Å", "F3": "1 Cd at 2.24 Å, 1 Ba at 2.58 Å and 2 Tl at 2.72 and 2.85 Å"}, "shortest_distances_of_other_pairs_Å": {"Tl–Cd": 3.7, "Tl–Ba": 3.78}, "lowest_mixture_of_other_formulas": [{"formula": "TlCdF3", "space_group": "Pbam", "share_of_atoms": 0.5, "formation_energy_eV_per_atom": -2.26, "structure_is_from": "the Materials Project"}, {"formula": "BaF2", "space_group": "Fm-3m", "share_of_atoms": 0.3, "formation_energy_eV_per_atom": -4.183, "structure_is_from": "the Materials Project"}, {"formula": "TlF", "space_group": "Pbcm", "share_of_atoms": 0.2, "formation_energy_eV_per_atom": -1.882, "structure_is_from": "the Materials Project"}], "energy_above_that_mixture_meV_per_atom": 67}, "notes_on_the_results": {"notes": ["DFT reaches this structure both by itself and after a learned potential has taken the relaxation's first steps. No distortion of lower symmetry was looked for, except any that an order of spins or orbitals brings, so the crystal may be unstable against one.", "Through its 6 F, Tl shares a face with 1 Ba, edges with 1 Tl and 2 Cd, and corners with 4 Tl (Tl–F–Tl 104 to 117°), 3 Ba and 2 Cd. Through its 6 F, Ba shares faces with 2 Tl, and corners with 6 Tl and 6 Cd. Through its 6 F, Cd shares edges with 4 Tl, and corners with 4 Tl and 6 Ba.", "The formation energy is relative to hcp Tl, bcc Ba, hcp Cd and F₂ molecules.", "No moments survive from a start with parallel spins.", "The band gap is direct, at Γ."]}, "run_times": {"relaxation_and_ground_state": ["The learned potential PET-MAD, first guess at the structure, which DFT may not use (20 atoms): 17 s on 4 vCPUs (AMD EPYC).", "Our DFT code, r²SCAN single point, 3 runs (20 atoms, 24 k-points): from 36 s to 80 s (spin-polarised) on 4 vCPUs (Intel Xeon), summing to 3.2 min.", "Our DFT code, r²SCAN single point (20 atoms, 96 k-points): 16 s on 16 vCPUs (Intel Xeon).", "Our DFT code, r²SCAN relaxation, 2 runs (20 atoms, 6 steps): 11 s (18 k-points) and 13 s (24 k-points) on 16 vCPUs (Intel Xeon).", "Our DFT code, r²SCAN single point with band energies, 2 runs (20 atoms, 24 k-points): 13 s (bands at 78 k-points) and 17 s (bands at 28 k-points) on 16 vCPUs (Intel Xeon).", "Our DFT code, r²SCAN+SOC single point with band energies, 2 runs (20 atoms, 24 k-points): 20 s (bands at 13 k-points) and 22 s (with a search for the band edges over many further k-points) on 16 vCPUs (Intel Xeon).", "Together these used 44 vCPU-minutes."]}}